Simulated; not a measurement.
{"formula": "ZrC", "space_group": "Fm-3m", "property": "the elastic constants, and the bulk, shear and Young's moduli", "method": {"name": "small strains, starting from the crystal as relaxed in BLYP", "program": "our DFT code", "run_in": "BLYP", "as_run": ["Our DFT code strained the relaxed crystal, in BLYP."], "in_general": "The cell is strained slightly along each independent direction, its atoms are relaxed, and the elastic constants are read from the stresses, in the ground state's own method and magnetic order. The moduli are Hill's means for a dense polycrystal at 0 K. They say how a perfect crystal gives at first, and nothing of when it yields or breaks. Our DFT code, VASP or ABINIT gives the forces and stresses, and our own scripts fit the constants to them. Outside our DFT code they also relax the atoms, and they correct VASP's stress for its cutoff."}, "notes": ["Our DFT code strained the relaxed crystal, in BLYP."], "structure": {"cell": {"a": 4.761}, "sites": [["Zr", "4a", 0, 0, 0], ["C", "4b", 0.5, 0.5, 0.5]], "relaxed_in": "BLYP", "starting_structure": "a measured one from the Crystallography Open Database"}, "values": {"bulk_modulus_in_GPa": 207, "shear_modulus_in_GPa": 152, "Young's_modulus_in_GPa": 366}, "notes_on_the_results": {"notes": ["Elastic constants in GPa (atoms relaxed under strains of about 2%): C₁₁ = 413, C₁₂ = 104, C₄₄ = 150.", "A polycrystal, by Hill's mean: bulk modulus 207 GPa, shear modulus 152 GPa, Young's modulus 366 GPa, Poisson's ratio 0.21."]}, "run_times": {"this_calculation": ["Our DFT code, BLYP relaxation in a fixed cell for the elastic constants, 2 runs (2 atoms, 24×24×24 k-mesh, 1 step): 3 s each on 16 vCPUs (Intel Xeon)."]}}